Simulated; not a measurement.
{"formula": "Cr5Si", "space_group": "Cmmm", "property": "phonon-limited electrical resistivity", "method": {"name": "An attempt at harmonic phonons and their coupling to each spin's electrons by linear response in PBEsol, without spin–orbit coupling", "program": "dft", "known_error": "It leaves out magnons and disorder of the spins, and in our tests it gave 0.24 to 0.79 times the measured resistivities of seven magnets that are ordered at 300 K, and Fe's current a polarisation of 21%, against 77% measured in a film (arXiv:2412.20531)."}, "notes": ["It's in PBEsol since we don't run r²SCAN's linear response on magnets.", "The remaining notes are on the crystal's structure and ground state.", "r²SCAN puts the magnetic metals Cr, Fe and Co too low in energy beside many of their compounds, so one that has been made can seem unstable, most of all where that element is among its competing phases.", "r²SCAN can give a metal moments that are too large, or that the real one lacks, and can choose the wrong order."], "values": {"resistivity_300K_microohm_cm": null}, "structure": {"cell": {"a": 4.105, "b": 8.723, "c": 4.113}, "sites": [["Cr", "2a", 0, 0, 0], ["Cr", "4i", 0, 0.3323, 0], ["Cr", "4j", 0, 0.1706, 0.5], ["Si", "2c", 0.5, 0, 0.5]], "relaxed_in": "r²SCAN", "starting_structure": "a calculated one from the Alexandria database"}, "ground_state": {"method": "r²SCAN", "program": "dft", "energy_above_hull_meV_per_atom": 44, "magnetic_order": "antiferromagnetic"}, "notes_on_the_results": {"notes": ["No value is given. PBEsol loses its moments, so the response would be of another state than the ground state's. Either state may be the real one."]}, "run_times": {"this_property": ["PBEsol single point, 2 runs (12 atoms): 16 s (64 k-points, spin-polarised) and 39 s (648 k-points) on 4 vCPUs (Intel Xeon).", "PBEsol single point (12 atoms, 648 k-points, spin-polarised): 13 s on 16 vCPUs (Intel Xeon).", "PBEsol relaxation (12 atoms, 294 k-points, spin-polarised, 9 steps): 14 s on 16 vCPUs (AMD EPYC).", "Together these used 11 vCPU-minutes."]}}